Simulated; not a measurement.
{"formula": "Er(IO3)3", "space_group": "P2_1/c", "property": "refractive index and optical absorption", "method": {"name": "r²SCAN by independent particles, moved to HSE06's gap, without excitons, local fields, phonons or spin–orbit coupling", "program": "our DFT code", "known_error": "We have no test with 4f electrons held in the core, and in our tests on 54 other crystals with direct gaps over 1.2 eV, it missed the refractive index measured below the gap by 3% on average."}, "notes": ["Local fields, which are strong in a molecule or a molecular ion, would lower the index most along its bonds, and can halve the birefringence. If p, d or f levels of I form a band edge, spin–orbit coupling mixes them, which can brighten a weak or forbidden transition, though not one that parity forbids, and can shrink the spread between polarisations. The 4f electrons of Er are held in the core, so every transition from or to them is missing, and the real crystal can absorb light below these onsets.", "The remaining notes are on the crystal's structure and ground state.", "Er is calculated as trivalent, with its 4f electrons held in the core, so their moment and levels are left out. Its PAW file is pslibrary's, regenerated with an added f projector that was set by agreement with VASP.", "The gap in r²SCAN is usually too narrow, but the 4f levels that are left out, above all Pr's and Tb's, can really lie inside a wide gap, and make the real one narrower still.", "The ground state's values with spin–orbit coupling are our DFT code's without it, plus the changes that VASP finds in r²SCAN, since our DFT code can't add it with our PAW files that hold 4f electrons in the core."], "caution": "Some of these results are doubtful; see the notes after them.", "structure": {"cell": {"a": 8.684, "b": 6.087, "c": 16.434, "beta": 114.73}, "sites": [["Er", "4e", 0.1486, 0.2203, 0.1072], ["I", "4e", 0.0757, 0.197, 0.358], ["I", "4e", 0.3523, 0.6511, 0.5198], ["I", "4e", 0.4173, 0.5933, 0.8014], ["O", "4e", 0.061, 0.0421, 0.6852], ["O", "4e", 0.0914, 0.5955, 0.6691], ["O", "4e", 0.1237, 0.144, 0.4738], ["O", "4e", 0.123, 0.6482, 0.4828], ["O", "4e", 0.3439, 0.179, 0.2569], ["O", "4e", 0.3441, 0.5802, 0.8898], ["O", "4e", 0.349, 0.0571, 0.9382], ["O", "4e", 0.3618, 0.0125, 0.637], ["O", "4e", 0.3822, 0.0274, 0.1146]], "relaxed_in": "r²SCAN", "starting_structure": "a calculated one from the Materials Project"}, "values": {"refractive_index_at_long_wavelengths": 1.99, "electronic_permittivity": 3.97, "refractive_index_at_589_nm": 2.04, "refractive_index_at_589_nm_by_polarisation": {"along b": 1.99, "at 11° from c": 2.03, "at 36° from a": 2.1}, "birefringence_at_long_wavelengths": 0.098, "birefringence_at_589_nm": 0.108, "abbe_number": 29, "onset_of_direct_absorption_at_1_per_μm_eV": 5.2, "onset_above_band_gap_eV": 0.06, "onset_of_direct_absorption_at_10_per_μm_eV": 5.31, "direct_absorption_at_589_nm_per_μm": 0, "efficiency_of_an_ideal_solar_cell_0.5_μm_thick_by_direct_absorption_percent": 0.0}, "ground_state": {"method": "r²SCAN", "program": "our DFT code", "energy_above_hull_meV_per_atom": 0, "magnetic_order_without_4f_moments": "none"}, "notes_on_the_results": {"notes": ["Every transition is moved up by 0.99 eV, which makes the least direct gap 5.16 eV, as in HSE06. The band gap in HSE06 is 5.14 eV, and without phonons nothing is absorbed between the two.", "The transition across r²SCAN's least direct gap, at Γ, is weak: its Kane energy 2|p|²/m is 0.86 eV, as a mean over polarisations. The first transition at that point whose mean Kane energy is 1 eV or more lies 0.19 eV higher.", "Some polarisation reaches 1 per μm at 5.16 eV, and at 5.28 eV all of them do, a spread of 0.11 eV. The first polarisation lies at 10° from c and the last along b, 90° apart.", "Up to 12 eV, the mean ε₂, smoothed by 0.1 eV, has a peak of 5.5 at 6.2 eV.", "Spin–orbit coupling, which is left out, narrows the least direct gap by an estimated 0.10 eV, and may move the onsets by as much.", "The onsets share the error of HSE06's gap. In our tests on crystals other than halides to which it gave 4 to 6 eV, HSE06 missed 14 measured band gaps by 0.4 eV on average, nearly always too narrow, and 28 edges of absorption by as much, either way."]}, "run_times": {"this_property": ["Our DFT code, HSE06 single point with band energies (52 atoms, 9 k-points, bands at 11 k-points): 13 min on 32 vCPUs (AMD EPYC).", "Our DFT code, r²SCAN single point with independent-particle optics (52 atoms, 24 k-points, 12-point k-mesh for the optics, 416 bands, k·p interpolation between the k-points): 1.8 min on 16 vCPUs (AMD EPYC).", "Our DFT code, r²SCAN single point with independent-particle optics (52 atoms, 24 k-points, 1 k-point for the optics, 112 empty bands): 43 s on 16 vCPUs (AMD EPYC).", "Together these used 7.5 vCPU-hours."]}}